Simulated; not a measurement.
{"formula": "ScAlO3", "space_group": "Pnma", "property": "Seebeck coefficient against doping and temperature", "of": {"carriers": "holes"}, "method": {"name": "Boltzmann equation at a constant relaxation time, on r²SCAN's bands with spin–orbit coupling", "program": "The DFT code and BoltzTraP2 26.3.1", "known_error": "In our only tests with gaps over 1 eV in r²SCAN, on three oxides and TiCoSb, whose gaps reach 2.2 eV, it fell short of all 14 measured coefficients, typically by a third."}, "notes": ["BoltzTraP2 interpolated the bands from 111 k-points that symmetry leaves distinct, and misses further points near the edges by about 1 meV.", "Each mass is that of one parabolic band with as many holes and the same conductivity or Seebeck coefficient.", "The values without an axis are for grains of all orientations side by side.", "While one sign of carrier conducts, the coefficient depends on how the relaxation time changes with energy, and not on its length. The second set of values has scattering in proportion to the density of states, which in doped crystals missed measurements by more, nearly always falling short, and sometimes had the wrong sign.", "Doping only moves the Fermi level in the static crystal's bands, which is crude at 10²¹ per cm³. Phonon drag and polarons are left out, and whether the crystal can be so doped or so heated isn't calculated.", "The remaining notes are on the crystal's structure and ground state.", "The gap in r²SCAN is typically 20 to 30% too narrow, by our tests."], "caution": "Some of these results are doubtful; see the notes after them.", "structure": {"cell": {"a": 5.223, "b": 7.211, "c": 4.928}, "sites": [["Sc", "4c", 0.0695, 0.25, 0.4783], ["Al", "4a", 0, 0, 0], ["O", "4c", 0.4555, 0.25, 0.6208], ["O", "8d", 0.1948, 0.5617, 0.6916]], "relaxed_in": "r²SCAN", "starting_structure": "a measured one from the Crystallography Open Database"}, "values": {"net_doping_per_cm3": [1e+18, 1e+19, 1e+20, 1e+21], "seebeck_coefficient_microvolt_per_K": {"300 K": [583, 386, 198, 71], "600 K": [690, 493, 299, 139], "900 K": [761, 563, 367, 188]}, "seebeck_coefficient_with_scattering_by_density_of_states_microvolt_per_K": {"300 K": [522, 326, 142, 20], "600 K": [616, 419, 225, 60], "900 K": [678, 480, 283, 102]}, "seebeck_coefficient_by_axis_microvolt_per_K": {"a": {"300 K": [608, 411, 224, 100], "600 K": [735, 537, 343, 176], "900 K": [801, 603, 406, 220]}, "b": {"300 K": [574, 376, 187, 54], "600 K": [668, 470, 276, 111], "900 K": [731, 533, 337, 157]}, "c": {"300 K": [609, 412, 224, 91], "600 K": [728, 530, 336, 169], "900 K": [800, 602, 406, 222]}}, "conductivity_over_relaxation_time_1e18_per_ohm_m_s": {"300 K": [0.018, 0.18, 1.7, 12], "600 K": [0.014, 0.14, 1.3, 11], "900 K": [0.011, 0.11, 1.0, 9.0]}, "conductivity_over_relaxation_time_by_axis_1e18_per_ohm_m_s": {"a": {"300 K": [0.0079, 0.079, 0.79, 8.1], "600 K": [0.008, 0.081, 0.81, 8.3], "900 K": [0.0076, 0.076, 0.76, 7.4]}, "b": {"300 K": [0.039, 0.39, 3.6, 22], "600 K": [0.027, 0.27, 2.5, 18], "900 K": [0.018, 0.18, 1.8, 14]}, "c": {"300 K": [0.0063, 0.063, 0.64, 6.5], "600 K": [0.0064, 0.064, 0.64, 6.3], "900 K": [0.0059, 0.059, 0.59, 5.7]}}, "fermi_level_below_the_valence_band_top_eV": {"300 K": [-0.11, -0.05, 0.02, 0.14], "600 K": [-0.29, -0.17, -0.05, 0.11], "900 K": [-0.5, -0.32, -0.14, 0.06]}, "conductivity_mass_in_electron_masses": {"300 K": [1.6, 1.6, 1.7, 2.3], "600 K": [2.1, 2.1, 2.1, 2.6], "900 K": [2.7, 2.7, 2.7, 3.1]}, "seebeck_mass_in_electron_masses": {"300 K": [2.0, 2.0, 2.0, 2.4], "600 K": [2.3, 2.3, 2.3, 2.7], "900 K": [2.6, 2.7, 2.7, 2.9]}, "highest_power_factor_over_relaxation_time_1e10_W_per_m_K2_s": {"300 K": 7.0, "600 K": 21, "900 K": 32}, "doping_at_that_power_factor_per_cm3": {"300 K": 2e+20, "600 K": 1e+21, "900 K": 1e+21}, "seebeck_coefficient_at_that_power_factor_microvolt_per_K": {"300 K": 146, "600 K": 139, "900 K": 188}, "gap_of_these_bands_eV": 5.19}, "ground_state": {"method": "r²SCAN", "program": "dft", "energy_above_hull_meV_per_atom": 14, "magnetic_order": "none"}, "notes_on_the_results": {"notes": ["The bands have a gap of 5.19 eV, against a gap of 5.19 eV without spin–orbit coupling.", "Within 0.3 eV of their top, the valence bands have maxima at Γ (one valley), at Γ (one valley, 0.18 eV lower) and at Γ (one valley, 0.26 eV lower).", "The highest power factor is sought among the dopings of 10¹⁷ to 10²¹ per cm³ that give the coefficient the carriers' own sign, and leave the Fermi level within 0.5 eV of the gap. At 600 and 900 K it is still rising at one of those limits."]}, "run_times": {"this_property": ["r²SCAN+SOC single point with band energies, 3 runs (20 atoms, 72 k-points): from 15 s (bands at 4 k-points) to 64 s (bands at 97 k-points) on 16 vCPUs (AMD EPYC), summing to 2.0 min.", "BoltzTraP2, band interpolation and Boltzmann transport (20 atoms, 22 bands, 111 irreducible k-points): 10 s on 4 vCPUs (AMD EPYC).", "BoltzTraP2, band interpolation and search for valleys (20 atoms, 22 bands, 111 irreducible k-points): 4 s on 4 vCPUs (AMD EPYC).", "Together these used 32 vCPU-minutes."]}}